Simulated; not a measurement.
{"title": "Ir dissolved in Ti", "series": ["Guests in Ti, between the sites", "Guests in Ti, on the host's site", "Ir in elemental metals, between the sites", "Ir in elemental metals, on the host's site"], "method": "Plane-wave PAW DFT in our DFT code, in a neutral periodic cell of the ideal crystal, of fixed size, at 0 K, with no zero-point energy or spin–orbit coupling. The learned potential PET-OMat-S 1.0 proposed starting structures, and gives none of the values. r²SCAN relaxed them with quicker settings: a 2×2×2 k-mesh, a smearing of 0.2 eV, coarser grids, larger cores for a host's late metals, and plane waves that fade out around 390 eV. r²SCAN's energies are single points at those structures, on a 6×6×5 mesh (interpolated from a coarser one) with that cutoff at 570 eV and a search for lower electronic and magnetic states, and are extrapolated from a smearing of 0.1 eV to none. PBEsol, RPBE and optB86b-vdW gave single points on the coarse mesh, with spin only where r²SCAN has moments and with those structures stretched to each one's own lattice, and take r²SCAN's correction for the mesh.", "definitions": "A solution energy is that of putting one guest atom in the crystal, and is positive where that costs energy. The guest comes from face-centred cubic Ir. A removed host atom joins the host. A relaxation volume is by how much the defect would swell the crystal at a fixed shape (which the bulk modulus also assumes), from the cell's pressure. The strain energy is roughly what that swelling would take off the solution energy, and hasn't been taken off. A route's highest saddle includes the making of any vacancy, and so is its activation energy in equilibrium, along its easiest direction. Routes and sites that aren't listed aren't compared, and may be lower.", "known_errors": "These solution energies haven't been checked against measurements. Fast diffusers' activation energies in Ti and Zr were on average 24% off the measured ones. That misses our mark for the values. In metals, solutes' activation energies by vacancies were on average 6% off the measured ones, and their differences 74%. That misses our mark for the differences. In tests, a final mesh 1.6 times as dense moved 9 solution energies by 0.03 eV on average (0.9% of their size, and 0.06 eV at most). Cells of twice the size moved 15 solution energies by 0.05 eV on average (1.4% of their size, and 0.19 eV at most). VASP in our DFT code's place moved 9 solution energies by 0.01 eV on average (0.3% of their size, and 0.03 eV at most).", "doubts": ["Some of these results are doubtful; see the notes after them."], "host": {"name": "Ti", "structure": "hexagonal close-packed", "space_group": "P6_3/mmc (194)", "r²SCAN lattice constants, Å": [2.936, 2.936, 4.639], "r²SCAN bulk modulus, GPa": 117, "supercell": "96 sites, at least 11.74 Å from their images"}, "sites": {"on the Ti site": {"solution energy, eV": {"r²SCAN": -1.3, "PBEsol": -1.17, "RPBE": -1.15, "optB86b-vdW": -1.24}, "agreement": "r²SCAN, PBEsol, RPBE and optB86b-vdW put it from -1.30 to -1.15 eV, a spread of 12% of r²SCAN's value.", "in r²SCAN": {"guest's nearest atoms' distances, Å": {"Ti": [2.75, 2.78, 2.8, 2.81, 2.82, 2.84, 2.88, 2.9, 2.91, 2.92, 2.96, 2.96]}, "guest's moment, μB": 0.0, "relaxation volume, Å³": -6.3, "those distances in the perfect crystal, Å": {"Ti": [2.87, 2.87, 2.87, 2.87, 2.87, 2.87, 2.94, 2.94, 2.94, 2.94, 2.94, 2.94]}, "guest's distance from the site, Å": 0.05, "largest move of a host atom, Å": 0.09, "strain energy of the fixed cell, eV": 0.01, "atoms around the guest (x y z from it, Å)": "Ti 1.39 -0.79 -2.23; Ti 1.39 -0.78 2.28; Ti -1.46 -0.78 -2.25; Ti -0.04 1.68 -2.25; Ti -1.45 -0.78 2.29; Ti -0.04 1.68 2.29; Ti -1.42 -2.51 0.02; Ti 1.39 -2.55 0.03; Ti 1.48 2.51 0.03; Ti 2.92 0.10 0.03; Ti -2.96 0.10 0.03; Ti -1.55 2.52 0.02"}}, "added, as an interstitial": {"solution energy, eV": {"r²SCAN": 0.11, "PBEsol": 0.33, "RPBE": 0.41, "optB86b-vdW": 0.3}, "agreement": "r²SCAN, PBEsol, RPBE and optB86b-vdW put it from 0.11 to 0.41 eV, a spread of 273% of r²SCAN's value.", "in r²SCAN": {"form": "The guest lies off the sites, 0.9 Å from the nearest. Empty or shared site: Ti (0.9 Å from the guest). An atom of Ti (2.4 Å from the guest) lies off the sites, 2.1 Å from an atom of Ti.", "guest's nearest atoms' distances, Å": {"Ti": [2.35, 2.38, 2.48, 2.7, 2.7, 2.84, 2.86, 2.86]}, "guest's moment, μB": 0.0, "relaxation volume, Å³": 16.1, "atoms around the guest (x y z from it, Å)": "Ti -0.88 -2.18 -0.01; Ti 0.90 2.20 0.00; Ti 2.43 -0.49 0.00; Ti -0.72 1.12 2.35; Ti -0.72 1.12 -2.35; Ti -2.12 1.88 0.00; Ti 0.79 -1.45 2.33; Ti 0.79 -1.45 -2.34; Ti 2.23 1.14 2.29; Ti 2.24 1.14 -2.29; Ti 1.15 -3.24 -0.01; Ti -2.16 -1.36 2.36; Ti -2.16 -1.37 -2.37", "strain energy of the fixed cell, eV": 0.06}}}, "compared": {"lowest of these sites": {"r²SCAN": "Ti site", "PBEsol": "Ti site", "RPBE": "Ti site", "optB86b-vdW": "Ti site"}, "each route's highest saddle over the guest on its lowest site, eV": {"as an interstitial": {"r²SCAN": 1.8, "PBEsol": 1.82, "RPBE": 1.8, "optB86b-vdW": 1.83}, "by vacancies": {"r²SCAN": 2.99, "PBEsol": 2.85, "RPBE": 2.69, "optB86b-vdW": 2.78}}, "lowest of these routes": {"r²SCAN": "as an interstitial", "PBEsol": "as an interstitial", "RPBE": "as an interstitial", "optB86b-vdW": "as an interstitial"}}, "notes_on_the_results": {"doubts": ["The route by vacancies has doubts, which its own record lists."]}, "run_times": ["r²SCAN relaxation of the perfect supercell, in our DFT code (96 atoms): 96 s on 16 vCPUs (AMD EPYC).", "r²SCAN single points at the full cutoff, on the fine mesh with a search for lower electronic states, and on the coarse mesh, in our DFT code, 6 runs (96 to 97 atoms): 39 to 80 s each on one H100.", "single points in PBEsol, RPBE, optB86b-vdW, in our DFT code, 3 runs (96 to 97 atoms): 11 to 51 s each on one H100.", "relaxations of a reference crystal or molecule in each functional, in our DFT code, 4 runs (1 to 2 atoms): 8 to 19 s each on 8 vCPUs (AMD EPYC).", "a search for single sites' forms with the learned potential PET-OMat-S 1.0, which only proposes structures (96 atoms): 39 s on 4 vCPUs (Intel Xeon).", "r²SCAN relaxations of one site, in our DFT code (96 atoms): 344 s on 8 vCPUs (AMD EPYC 9755).", "a search for forms and paths with the learned potential PET-OMat-S 1.0, which only proposes structures (97 atoms): 517 s on 8 vCPUs (AMD EPYC).", "a stretch of the search for the lowest path, which is many r²SCAN relaxations and elastic bands, in our DFT code (97 atoms): 339 s on one H100."]}